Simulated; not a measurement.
{"formula": "CuWO4", "space_group": "P-1", "property": "the elastic constants, and the bulk, shear and Young's moduli", "method": {"name": "small strains, starting from the crystal as relaxed in PBE+U (U = 6.2 eV on W)", "program": "our DFT code", "run_in": "PBE+U", "as_run": ["Our DFT code strained the relaxed crystal, in PBE+U."], "by_quantity": ["bulk modulus: PBE+U, Hill's mean"], "in_general": "The cell is strained slightly along each independent direction, its atoms are relaxed, and the elastic constants are read from the stresses, in the ground state's own method and magnetic order. The moduli are Hill's means for a dense polycrystal at 0 K. They say how a perfect crystal gives at first, and nothing of when it yields or breaks. Our DFT code, VASP or ABINIT gives the forces and stresses, and our own scripts fit the constants to them. Outside our DFT code they also relax the atoms, and they correct VASP's stress for its cutoff."}, "notes": ["Our DFT code strained the relaxed crystal, in PBE+U."], "caution": "Some of these results are doubtful; see the notes after them.", "values": {"bulk_modulus_in_GPa": 78, "shear_modulus_in_GPa": 42, "Young's_modulus_in_GPa": 107}, "structure": {"cell": {"a": 4.887, "b": 4.936, "c": 6.1, "alpha": 86.34, "beta": 78.94, "gamma": 85.01}, "sites": [["Cu", "2i", 0.0094, 0.2539, 0.347], ["W", "2i", 0.48, 0.2577, 0.8331], ["O", "2i", 0.2307, 0.9027, 0.38], ["O", "2i", 0.2574, 0.4372, 0.663], ["O", "2i", 0.2897, 0.9571, 0.9229], ["O", "2i", 0.2912, 0.432, 0.1241]], "relaxed_in": "PBE+U (U = 6.2 eV on W)", "starting_structure": "a measured one from the Crystallography Open Database"}, "notes_on_the_results": {"notes": ["Elastic constants in GPa (atoms relaxed under strains of about 1%, x along a and y in the plane of a and b): C₁₁ = 143, C₁₂ = 88.9, C₁₃ = 81.8, C₂₂ = 246, C₂₃ = 89.1, C₃₃ = 154, C₄₄ = 66.0, C₅₅ = 48.2, C₆₆ = 62.7, C₁₄ = −9.4, C₁₅ = −52.1, C₁₆ = −40.5, C₂₄ = −26.3, C₂₅ = −16.6, C₂₆ = −52.8, C₃₄ = −34.0, C₃₅ = −51.6, C₃₆ = −13.5, C₄₅ = 3.2, C₄₆ = −0.3, C₅₆ = −3.0.", "A polycrystal, by Hill's mean: bulk modulus 78.1 GPa, shear modulus 42.3 GPa, Young's modulus 107 GPa, Poisson's ratio 0.27. The crystal is so anisotropic that the mean is only a rough guide, since Reuss's and Voigt's bounds put the bulk modulus between 38.1 and 118 GPa and the shear modulus between 30.3 and 54.3 GPa."]}, "run_times": {"this_calculation": ["Our DFT code, PBE+U relaxation in a fixed cell for the elastic constants, 13 runs (24 atoms, 200 k-points, spin-polarised): from 77 s (4 steps) to 4.8 min (6 steps) on 16 vCPUs, summing to 32 min."]}}